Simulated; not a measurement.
{"conductor": "NiAl (CsCl type)", "grain_boundary": "asymmetric 52.2° boundary (3 -4 0)/(2 -11 10) (Σ75)", "guest": "C", "series": ["C at the asymmetric 52.2° boundary (3 -4 0)/(2 -11 10) (Σ75) of NiAl (CsCl type)", "3.25 guests per nm² at the asymmetric 52.2° boundary (3 -4 0)/(2 -11 10) (Σ75) of NiAl (CsCl type)"], "method_of_the_energies": "Plane-wave PAW DFT in our DFT code, at 0 K, without vibrations or spin–orbit coupling. The periodic cell has 318 atoms, and two boundaries about 15 Å apart, which an inversion makes alike. r²SCAN relaxed its atoms (to 0.015 eV/Å, on a coarser mesh, and without the program's test for saddles) and its third vector. The energies are single points on a mesh of 18 k-points in the whole zone, in a single layer along the normal, with a Gaussian smearing of 0.15 eV extrapolated to none, and with the search for lower electronic states on. Those in PBEsol and RPBE are on r²SCAN's structures, scaled evenly to each method's own bulk volume. The plane waves fade out smoothly around 540 eV in r²SCAN, 510 eV in PBEsol and 510 eV in RPBE. The segregation energy is the mean cost of moving a guest to the boundary from the perfect crystal, so a negative one favours the boundary. In the perfect crystal the guest is taken as an added atom, and has the lowest of 3 forms that r²SCAN relaxed, in holes that a learned potential proposed. That cell is fixed, and has 144 sites and 84 k-points. Any of the host's formula units that are gained or lost count at the bulk's energy. The clean boundary has the same cutoffs and k-points.", "method_of_the_resistance": "Landauer transmission at zero bias between two semi-infinite perfect crystals, from plane-wave PAW DFT in our DFT code, in r²SCAN, PBEsol and LAK (the meta-GGA of Lebeda, Aschebrock and Kümmel), all on one structure. The junction's potential comes from a slab of 474 atoms, with about 15 Å or more of each crystal, k-points that span 38 Å or more, a Gaussian smearing of 0.1 eV and no search for lower electronic states. Each crystal's potential comes from a bulk run of its own. The plane waves fade out smoothly around 540 eV in r²SCAN, 510 eV in PBEsol and 570 eV in LAK. The conductance per area, G, is averaged over the electrons' energies at 300 K, with the atoms at rest, and is summed over 50 inequivalent k-points in r²SCAN, on a fixed mesh of 12×8. With G₁ and G₂ the perfect crystals' ballistic conductances, the specific resistance is 1/G − (1/G₁ + 1/G₂)/2, a formula that takes the arriving electrons' directions to be randomised. 1 fΩ m² is 10⁻¹⁵ Ω m². The junction is one boundary of the periodic cell, cut midway to the next on each side, and not relaxed again. The program's second, refined self-consistent run was left out.", "structure_found_by": "The clean boundary is the lowest that r²SCAN relaxed after a search on learned potentials. Each of its repeats was given 4 guests. 4 independent searches, and one more from their best, made 8,351 trials on the learned NEP89 and PET-MAD-XS, many with annealing, that varied the guests' places and the host's atoms. The learned PET-MAD ranked the best, and another learned potential annealed the lowest again. r²SCAN relaxed 21 candidates, and this is the lowest that ended soundly, as the relaxation's mesh ranked them. No larger repeat was tried, and the search kept the boundary to a layer about 10 Å thick. The host could rebuild, so the added resistance includes any change of the host's own form, and the segregation energy any gain that the clean boundary's search had missed.", "tests": "For three lone O and C atoms at such boundaries in Ru and Cu, finer meshes at the boundary changed the segregation energy by at most 0.025 eV (2.5%). A finer sum over k-points, with 15 Å of each crystal in place of 11, changed the added resistance by at most 3% of itself. Thicker grains weren't tested with a guest. Without one, grains about 1.7 times as thick changed the resistance by 7% in MoSi2, by 4% in Cu and by under 2% in seven other conductors. On 15 ordered grain boundaries in 11 conductors, 25 Å of each crystal in the slab changed the resistance by at most 0.5%. As a second code, SIESTA with TBtrans repeated 21 of our smaller general boundaries and faults in PBEsol, on the same structures and by the same formula. Of those, 9 had guests, and all were drawn at random. Our DFT code's whole resistance differed from SIESTA's by a median 0.9%, and by at most 19%.", "lab_check": "We found no usable measurement of what a known amount of an impurity adds to a boundary's resistance. On elemental metals' clean boundaries this method missed its lab check, as in earlier studies, since real polycrystals resisted up to several times as much. These energies haven't been compared with measurements.", "geometry": {"chosen": "At random, from the boundaries with unlike planes on the two sides that fit a small periodic cell, are turned by over 15° and lie over 10° from a symmetric one, leaving out those near Σ3 to Σ11. It stands for a general boundary, but isn't a draw from a real film's.", "lower grain": {"plane": "(3 -4 0)", "along_x": "[0 0 -1]"}, "upper grain": {"plane": "(2 -11 10)", "along_x": "[-1 -2 -2]"}, "disorientation_deg": 52.2, "that_smallest_equivalent_rotation's_axis_from_the_boundary's_normal_deg": 90, "sigma": 75, "largest_strain_of_either_grain_in_the_plane_percent": 0.0, "r²SCAN_lattice_constants_A": [2.864, 2.864, 2.864]}, "doubts": ["Some of these results are doubtful; see the notes after them."], "guests_per_nm2": 3.25, "segregation_energy_eV": {"r²SCAN": -1.95, "PBEsol": -1.86, "RPBE": -1.65}, "resistance": {"r²SCAN": {"specific_resistance_fOhm_m2": 0.841, "conductance_per_fOhm_m2": 0.552, "perfect_crystal's_ballistic_conductance_per_fOhm_m2": {"lower grain": 1.03, "upper grain": 1.04}, "percent_of_channels_reflected": {"lower grain": 46.2, "upper grain": 46.7}, "percent_that_must_reflect_for_want_of_a_channel_at_the_same_wavevector_of_this_cell": {"lower grain": 4.0, "upper grain": 4.0}, "change_in_the_resistance_on_every_other_k_point_percent": 1.1}, "PBEsol": {"specific_resistance_fOhm_m2": 0.814, "conductance_per_fOhm_m2": 0.5615, "perfect_crystal's_ballistic_conductance_per_fOhm_m2": {"lower grain": 1.03, "upper grain": 1.04}, "percent_of_channels_reflected": {"lower grain": 45.5, "upper grain": 45.9}, "percent_that_must_reflect_for_want_of_a_channel_at_the_same_wavevector_of_this_cell": {"lower grain": 3.0, "upper grain": 4.0}, "change_in_the_resistance_on_every_other_k_point_percent": 1.2}, "LAK": {"specific_resistance_fOhm_m2": 0.876, "conductance_per_fOhm_m2": 0.5415, "perfect_crystal's_ballistic_conductance_per_fOhm_m2": {"lower grain": 1.02, "upper grain": 1.04}, "percent_of_channels_reflected": {"lower grain": 47.1, "upper grain": 47.7}, "percent_that_must_reflect_for_want_of_a_channel_at_the_same_wavevector_of_this_cell": {"lower grain": 4.0, "upper grain": 5.0}, "change_in_the_resistance_on_every_other_k_point_percent": 0.7}}, "its_range_across_methods_as_percent_of_their_mean": 7.3, "resistivity_that_one_such_boundary_across_a_line_every_10_nm_would_add_uOhm_cm": {"r²SCAN": 8.41, "PBEsol": 8.14, "LAK": 8.76}, "the_clean_boundary": {"r²SCAN_energy_J_m2": 1.31, "specific_resistance_fOhm_m2": {"r²SCAN": 0.723, "PBEsol": 0.689, "LAK": 0.778}}, "added_resistance": {"fOhm_m2": {"r²SCAN": 0.119, "PBEsol": 0.125, "LAK": 0.098}, "as_percent_of_the_clean": {"r²SCAN": 16.4, "PBEsol": 18.2, "LAK": 12.6}, "agreement": "Every method has the resistance rise.", "fOhm_m2_on_every_other_k_point": {"r²SCAN": 0.124, "PBEsol": 0.132, "LAK": 0.098}}, "the_boundary": {"about": "In r²SCAN, against the perfect crystal with as many atoms. An atom is disturbed if its dozen or so nearest neighbours lie, as a root mean square, over 0.25 Å from their places on either side, where one of the wrong element counts as missing. Those counts, the distances and the holes are of the host's atoms alone. A guest's neighbours reach to 1.25 times its shortest bond to another element, allowing for the atoms' sizes.", "guests": [{"height_over_the_boundary's_plane_A": -0.4, "neighbours_A": [["Ni", 1.91], ["Ni", 1.95], ["Ni", 1.96], ["Ni", 2.02], ["Al", 2.02], ["Al", 2.03]], "Voronoi_volume_A3": 8.3}, {"height_over_the_boundary's_plane_A": 0.3, "neighbours_A": [["Ni", 1.92], ["Ni", 1.93], ["Ni", 1.94], ["Al", 2.08], ["Al", 2.16], ["Al", 2.21], ["Al", 2.31]], "Voronoi_volume_A3": 8.4}, {"height_over_the_boundary's_plane_A": -1.1, "neighbours_A": [["C", 1.39], ["Ni", 1.9], ["Ni", 2.01], ["Ni", 2.01], ["Ni", 2.13], ["Al", 2.16]], "Voronoi_volume_A3": 7.7}, {"height_over_the_boundary's_plane_A": -0.2, "neighbours_A": [["C", 1.39], ["Ni", 1.94], ["Ni", 2.01], ["Al", 2.09], ["Al", 2.17], ["Ni", 2.23], ["Ni", 2.24]], "Voronoi_volume_A3": 7.5}], "the_guest_in_the_bulk": {"sort": "an added atom", "neighbours_A": [["Ni", 1.79], ["Ni", 1.79], ["Al", 2.04], ["Al", 2.04], ["Al", 2.04], ["Al", 2.04]], "Voronoi_volume_A3": 7.5}, "with_the_guests": {"repeat's_area_A2": 123.0, "excess_volume_A3_per_A2": 0.47, "disturbed_atoms_per_nm2": 41.5, "thickness_of_their_layer_A": 6.1, "change_in_pairs_within_2.67_A_per_nm2": {"Al–Al": 4.1, "Al–Ni": -33.3, "Ni–Ni": 12.2}, "shortest_distances_A": {"Al–Al": {"here": 2.59, "in_the_bulk": 2.86}, "Al–Ni": {"here": 2.26, "in_the_bulk": 2.48}, "Ni–Ni": {"here": 2.35, "in_the_bulk": 2.86}}, "roomiest_hole's_distance_to_its_atoms_A": {"here": 2.2, "in_the_bulk": 1.6}}, "clean": {"repeat's_area_A2": 123.0, "excess_volume_A3_per_A2": 0.29, "disturbed_atoms_per_nm2": 44.7, "thickness_of_their_layer_A": 6.8, "change_in_pairs_within_2.67_A_per_nm2": {"Al–Al": 7.3, "Al–Ni": -33.3, "Ni–Ni": 17.1}, "shortest_distances_A": {"Al–Al": {"here": 2.61, "in_the_bulk": 2.86}, "Al–Ni": {"here": 2.27, "in_the_bulk": 2.48}, "Ni–Ni": {"here": 2.38, "in_the_bulk": 2.86}}, "roomiest_hole's_distance_to_its_atoms_A": {"here": 2.08, "in_the_bulk": 1.6}}}, "structure": {"repeat_in_the_plane_A": [[8.5913, 0.0, 0.0], [-2.8638, 14.3188, 0.0]], "lower_crystal": {"fills_the_heights_below_A": -0.143, "vectors_A": [[-2.8638, 0.0, 0.0], [0.0, -14.3188, 0.0], [0.0, -4.0093, 0.5728]], "atoms_A": [["Ni", 4.296, 12.314, 0.286], ["Al", 2.864, 14.319, 0.0]]}, "atoms_between_A": [["Al", 5.73, -0.004, 0.0], ["Al", 2.862, 0.004, 0.0], ["Al", 0.0, 0.0, 0.0], ["Ni", 1.434, 12.319, 0.222], ["Ni", -1.438, 12.324, 0.228], ["Ni", 4.31, 12.309, 0.232], ["Al", -0.01, 10.315, 0.521], ["Al", 5.741, 10.307, 0.528], ["Al", 2.875, 10.312, 0.532], ["Ni", 1.42, 8.318, 0.845], ["Ni", 4.307, 8.303, 0.852], ["Ni", -1.425, 8.294, 0.862], ["Al", 2.857, 6.306, 1.141], ["Al", -0.007, 6.295, 1.145], ["Al", 5.732, 6.298, 1.151], ["Ni", 4.29, 4.288, 1.435], ["Ni", 1.412, 4.29, 1.454], ["Ni", 7.166, 4.284, 1.461], ["Al", 2.861, 2.282, 1.77], ["Al", 5.731, 2.276, 1.771], ["Al", -0.011, 2.284, 1.794], ["Ni", 1.429, 0.298, 2.059], ["Ni", 4.3, 0.278, 2.066], ["Ni", 7.158, 0.284, 2.071], ["Al", 2.865, 12.596, 2.235], ["Al", -0.007, 12.607, 2.244], ["Al", 5.747, 12.609, 2.255], ["Ni", 1.407, 10.59, 2.487], ["Ni", 4.33, 10.582, 2.499], ["Ni", -1.418, 10.587, 2.509], ["Al", 2.854, 8.601, 2.828], ["Al", -0.008, 8.588, 2.86], ["Al", 5.756, 8.586, 2.861], ["Ni", 1.406, 6.595, 3.134], ["Ni", 4.295, 6.6, 3.144], ["Ni", 7.167, 6.558, 3.159], ["Al", 2.862, 4.587, 3.402], ["Al", 5.691, 4.581, 3.415], ["Al", 0.006, 4.56, 3.483], ["Ni", 4.312, 2.598, 3.762], ["Ni", 1.444, 2.565, 3.798], ["Ni", 7.106, 2.576, 3.823], ["Al", 2.883, 0.575, 4.104], ["Al", -0.01, 0.591, 4.117], ["Al", 5.705, 0.589, 4.143], ["Ni", 4.3, 12.881, 4.216], ["Ni", 1.419, 12.865, 4.233], ["Ni", -1.394, 12.91, 4.293], ["Al", 2.876, 10.846, 4.416], ["Al", 5.782, 10.869, 4.485], ["Al", -0.01, 10.873, 4.514], ["Ni", 4.321, 8.862, 4.85], ["Ni", 1.382, 8.87, 4.894], ["Ni", -1.375, 8.882, 4.948], ["Al", 2.826, 6.945, 5.034], ["Al", -0.015, 6.87, 5.122], ["Al", 5.746, 6.911, 5.131], ["Ni", 7.02, 4.85, 5.37], ["Ni", 1.567, 4.803, 5.459], ["Ni", 4.256, 4.925, 5.482], ["Al", 2.939, 2.847, 5.714], ["Al", -0.075, 2.831, 5.797], ["Al", 5.726, 2.838, 5.929], ["Al", 2.895, 13.118, 6.193], ["Al", 5.7, 13.143, 6.215], ["Ni", 1.433, 0.896, 6.268], ["Ni", 7.126, 0.825, 6.273], ["Ni", 4.294, 11.133, 6.312], ["Ni", 1.533, 11.084, 6.314], ["Al", 0.063, 13.104, 6.338], ["Ni", -1.432, 11.13, 6.508], ["Ni", 4.329, 0.928, 6.575], ["C", 2.869, 5.633, 6.748], ["Al", 5.743, 9.075, 6.845], ["Al", 2.884, 9.145, 6.856], ["Ni", 4.037, 7.082, 7.143], ["Ni", 1.434, 7.156, 7.165], ["Al", -0.136, 5.148, 7.201], ["Ni", -1.129, 7.289, 7.283], ["Al", 0.12, 9.379, 7.32], ["Al", 5.673, 5.277, 7.392], ["C", 2.719, 1.792, 7.432], ["C", 1.985, 5.053, 7.645], ["Ni", 1.39, 3.206, 7.724], ["C", 5.709, 7.386, 8.067], ["Al", 2.974, 11.292, 8.309], ["Ni", 4.431, 13.249, 8.351], ["Ni", 5.39, 10.78, 8.362], ["Ni", 0.529, 11.806, 8.389], ["Al", 0.16, 0.924, 8.436], ["Ni", 2.606, 0.188, 8.462], ["Al", -1.7, 12.558, 8.482], ["Al", 2.047, 13.845, 8.585], ["Ni", 6.377, 1.486, 8.721], ["Al", 4.104, 2.237, 8.835], ["Al", 7.853, 3.423, 9.092], ["Al", 3.274, 4.806, 9.273], ["Ni", 0.927, 5.517, 9.284], ["Ni", 5.541, 4.093, 9.372], ["Al", 2.366, 7.649, 9.431], ["Al", 7.079, 6.147, 9.457], ["Ni", 4.677, 6.754, 9.577], ["Ni", -0.056, 8.147, 9.61], ["Al", 6.049, 8.84, 9.634], ["Ni", 3.661, 9.674, 9.996], ["Al", 1.197, 10.195, 10.012], ["Ni", -1.221, 10.85, 10.15], ["Al", 4.98, 11.719, 10.379], ["Ni", 2.552, 12.295, 10.413], ["Al", 0.175, 12.938, 10.456], ["Ni", -2.187, 13.757, 10.473], ["Al", 4.025, 14.278, 10.599], ["Ni", 4.51, 0.612, 10.71], ["Al", 2.166, 1.301, 10.727], ["Ni", -0.202, 1.898, 10.898], ["Al", 6.03, 2.512, 11.037], ["Ni", 3.672, 3.213, 11.102], ["Al", 1.279, 3.904, 11.113], ["Ni", 7.494, 4.529, 11.242], ["Ni", 2.722, 5.949, 11.308], ["Al", 5.103, 5.237, 11.424], ["Al", 0.345, 6.576, 11.473], ["Ni", 6.538, 7.255, 11.555], ["Al", 4.148, 7.93, 11.681], ["Ni", 1.772, 8.583, 11.726], ["Al", -0.643, 9.223, 11.842], ["Ni", 5.563, 9.927, 11.967], ["Al", 3.122, 10.627, 12.154], ["Ni", 0.696, 11.283, 12.208], ["Al", -1.675, 11.99, 12.307], ["Ni", 4.506, 12.673, 12.503], ["Al", 2.133, 13.307, 12.565], ["Ni", -0.24, 13.988, 12.61], ["Al", 0.258, 0.316, 12.73], ["Ni", 6.483, 0.968, 12.853], ["Al", 4.088, 1.623, 12.93], ["Ni", 1.727, 2.315, 12.944], ["Al", 7.922, 2.963, 13.088], ["Ni", 5.507, 3.611, 13.206], ["Al", 3.142, 4.323, 13.245], ["Ni", 0.755, 4.96, 13.313], ["Al", 6.983, 5.633, 13.422], ["Ni", 4.598, 6.31, 13.55], ["Al", 2.216, 6.966, 13.572], ["Ni", -0.167, 7.635, 13.663], ["Al", 6.032, 8.305, 13.78], ["Ni", 3.649, 8.972, 13.893], ["Al", 1.246, 9.641, 13.968], ["Ni", -1.159, 10.322, 14.055], ["Al", 5.043, 10.991, 14.215], ["Ni", 2.64, 11.662, 14.356], ["Al", 0.25, 12.344, 14.416], ["Ni", -2.146, 13.004, 14.536], ["Al", 4.066, 13.672, 14.678], ["Ni", 4.556, 0.028, 14.752], ["Al", 2.166, 0.691, 14.808], ["Ni", -0.224, 1.357, 14.916], ["Al", 5.989, 2.022, 15.035], ["Ni", 3.609, 2.692, 15.093], ["Al", 1.229, 3.353, 15.149], ["Ni", 7.435, 4.022, 15.262]], "upper_crystal": {"fills_the_heights_above_A": 15.31, "vectors_A": [[-8.5913, 0.0, 0.0], [2.8638, -14.3188, 0.0], [3.8184, 1.3364, 0.1909]], "atoms_A": [["Ni", -1.157, 4.022, 15.262], ["Al", -3.543, 4.69, 15.357]]}}, "notes_on_the_results": {"doubts": ["The host has changed its form, which the added resistance includes. With the guests taken out again, r²SCAN relaxes it to 0.35 eV a repeat above the clean form, where it has 0.691 fΩ m² against the clean form's 0.723.", "Of the clean boundary. In r²SCAN, PBEsol and LAK: a crystal's potential in the slab strays from its bulk's by over 0.15 eV somewhere, so the slab may be too short."]}, "run_times": ["search for the boundary's low forms, on the learned potentials NEP89, PET-MAD-XS and PET-MAD, 5 runs: 7,960 to 8,070 s each on 32 vCPUs (AMD EPYC).", "anneals by molecular dynamics, and relaxations with a learned potential, and not DFT (318 atoms): 816 s on one shared H100.", "r²SCAN relaxation of a form of the boundary, in our DFT code, 21 runs (318 atoms): 17 to 40 s each on one H100.", "r²SCAN single points of the grains' perfect crystals, in our DFT code, 2 runs (2 atoms): 10 to 21 s each on one H200.", "r²SCAN relaxation of the clean boundary, in our DFT code (310 atoms): 15 s on one H200.", "relaxations of the guest in the perfect crystal's holes, on the learned potential PET-MAD (145 atoms): 88 s on 32 vCPUs (Intel Xeon).", "r²SCAN relaxation of the guest in the perfect crystal, in our DFT code, 3 runs (145 atoms): 11 to 16 s each on one H200.", "r²SCAN single point of the perfect supercell, in our DFT code, 2 runs (144 atoms): 7 to 56 s each on one H200.", "r²SCAN single point of the guest in the perfect crystal, in our DFT code (145 atoms): 69 s on one H200.", "PBEsol relaxation of the bulk, in our DFT code (2 atoms): 6 s on 16 vCPUs (AMD EPYC).", "PBEsol single point of the guest in the perfect crystal, in our DFT code (145 atoms): 37 s on one H200.", "PBEsol single point of the perfect supercell, in our DFT code (144 atoms): 54 s on one H200.", "RPBE relaxation of the bulk, in our DFT code (2 atoms): 6 s on 16 vCPUs (AMD EPYC).", "RPBE single point of the guest in the perfect crystal, in our DFT code (145 atoms): 38 s on one H200.", "RPBE single point of the perfect supercell, in our DFT code (144 atoms): 29 s on one H200.", "r²SCAN single point of the bicrystal with its guests, in our DFT code (318 atoms): 90 s on one H100.", "PBEsol single point of the bicrystal with its guests, in our DFT code (318 atoms): 40 s on one H100.", "PBEsol single points of the grains' perfect crystals, in our DFT code (2 atoms): 18 s on one H200.", "RPBE single point of the bicrystal with its guests, in our DFT code (318 atoms): 37 s on one H100.", "RPBE single points of the grains' perfect crystals, in our DFT code (2 atoms): 11 s on one H200.", "r²SCAN single point of the bicrystal, in our DFT code (310 atoms): 71 s on one H200.", "PBEsol single point of the bicrystal, in our DFT code (310 atoms): 29 s on one H200.", "RPBE single point of the bicrystal, in our DFT code (310 atoms): 30 s on one H200.", "r²SCAN transmission in our DFT code, 2 runs (470 to 474 atoms): 382 to 385 s each on one H100.", "PBEsol transmission in our DFT code (474 atoms): 338 s on one H100.", "LAK transmission in our DFT code (474 atoms): 714 s on one H100.", "r²SCAN transmission in our DFT code (470 atoms): 350 s on one H200.", "PBEsol transmission in our DFT code (470 atoms): 267 s on one H200.", "LAK transmission in our DFT code (470 atoms): 378 s on one H200.", "r²SCAN relaxation of the boundary with its guests taken out again, in our DFT code (310 atoms): 23 s on one H100."]}